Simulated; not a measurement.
{"formula": "LiCrV(PO4)2F2", "space_group": "P1", "property": "magnetic ground state among collinear orders", "method": {"name": "r²SCAN+U (U = 1 eV on Cr and 1 eV on V)", "program": "dft", "known_error": "On oxides and halides with a U in our tests, it told rightly whether a magnet has a net moment or is an antiferromagnet in 158 of 184, missed measured ordered moments by 0.3 μB on average, and gave an order to 10 of 11 that really have none. Its competing phases and elements may have used any of our builds. Put on one zero, their energies agreed within 0.13 meV per atom in nine of ten, but about one magnetic run in fifty ended in another state."}, "notes": ["The moments are spins alone, and a site's is that within a sphere whose radius is about 0.4 of its atom's shortest bond.", "A label such as O2 counts that element's sites, in the structure's order.", "In our tests on oxides, the gap in r²SCAN with a U missed measured ones by 0.5 eV on average, and was about as often too wide as too narrow."], "caution": "Some of these results are doubtful; see the notes after them.", "values": {"magnetic_order": "ferromagnetic", "kind_of_order_is_decided_in_this_method": true, "net_moment_μB_per_formula_unit": 4.0, "magnetisation_T": 0.28, "site_moments_μB": {"Cr": 2.4, "V": 0.81, "O2": -0.05}, "list_of_orders": [{"order": "parallel spins", "energy_meV_per_magnetic_atom": 0}, {"order": "spins opposed in none of the Cr–V pairs at 3.56 Å, none at 3.67 Å, none of the Cr–Cr pairs at 5.08 Å and all at 5.26 Å", "energy_meV_per_magnetic_atom": 1.2}, {"order": "spins opposed in half of the Cr–V pairs at 3.56 Å, none at 3.67 Å, none of the Cr–Cr pairs at 5.08 Å and none at 5.26 Å", "energy_meV_per_magnetic_atom": 2.5}, {"order": "spins opposed in all of the Cr–V pairs at 3.56 Å, none at 3.67 Å, all of the Cr–Cr pairs at 5.08 Å and none at 5.26 Å", "energy_meV_per_magnetic_atom": 4.1}, {"order": "Cr opposed to V (spins opposed in all of the Cr–V pairs at 3.56 Å, all at 3.67 Å, none of the Cr–Cr pairs at 5.08 Å and none at 5.26 Å)", "energy_meV_per_magnetic_atom": 7.8}]}, "structure": {"cell": {"a": 5.075, "b": 5.255, "c": 7.207, "alpha": 109.87, "beta": 106.32, "gamma": 97.27}, "sites": [["Li", "1a", 0, 0, 0], ["Cr", "1a", 0.5714, 0.9316, 0.3222], ["V", "1a", 0.0648, 0.4271, 0.8131], ["P", "1a", 0.4994, 0.5536, 0.575], ["P", "1a", 0.63, 0.3127, 0.0639], ["O", "1a", 0.3073, 0.2223, 0.9442], ["O", "1a", 0.328, 0.5567, 0.7274], ["O", "1a", 0.419, 0.259, 0.41], ["O", "1a", 0.4214, 0.7675, 0.4876], ["O", "1a", 0.7226, 0.0983, 0.1525], ["O", "1a", 0.724, 0.6106, 0.2233], ["O", "1a", 0.7922, 0.2859, 0.905], ["O", "1a", 0.8138, 0.6456, 0.7213], ["F", "1a", 0.2119, 0.7552, 0.081], ["F", "1a", 0.9208, 0.109, 0.5567]], "relaxed_in": "r²SCAN+U (U = 1 eV on Cr and 1 eV on V)", "starting_structure": "a calculated one from the Materials Project"}, "ground_state": {"method": "r²SCAN+U", "program": "dft", "energy_above_hull_meV_per_atom": 5}, "notes_on_the_results": {"notes": ["By their coarse meshes of k-points, the list's energies can be several meV off.", "This is the lowest state found from 19 collinear starts. The list's distances and energies, per Cr or V atom, are from rougher runs with fewer k-points, on the structure relaxed from parallel spins. With the full k-points, and relaxed only where that promised a gain, the best other state lies 1.2 meV per Cr or V atom higher. The list leaves out further states, from +3.0 up.", "The electrons with a U may settle in several states, and this is the lowest that a search found in this cell."]}}